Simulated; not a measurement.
{"material": "amorphous SiO₂/largely crystalline HfO₂ with an oxide layer of 50% Dy and 50% Gd, at 3.6×10¹⁴ cations/cm²", "family": "thinner and thicker dipole layers between amorphous silica and largely crystalline hafnia", "design": {"dopant": "Dy", "codopant": "Gd", "share": 50, "cations": 4}, "added_cations_1e14_per_cm2": {"Dy": 1.81, "Gd": 1.81}, "method": "Learned potentials made this structure. NEP89 quenched the two films, and PET-MAD relaxed them, and then, with every mass set to 25 u, melted the middle of the stack at 5000 K, held it at 3200 K for 4.5 ps, cooled it to 1400 K in 9 ps and then to 100 K, and relaxed it. r²SCAN in VASP at 420 eV (PAW, Γ point, dipole correction) then relaxed it for up to 12 steps, towards 0.12 eV/Å. Atoms tagged 0 stayed where the potentials put them, and those tagged 2 moved as one body. A threshold shift is the vacuum step of a blank, which is the same stack with a layer of HfO₂, less this stack's. The learned potential is poor for open 4f shells, so it melted Y in place of Dy, and only the DFT relaxation tells the two apart. There Dy is trivalent, with its 4f electrons held in the core, so their levels are left out of the gap. The learned potential is poor for open 4f shells, so it melted Y in place of Gd, and only the DFT relaxation tells the two apart. There Gd is trivalent, with its 4f electrons held in the core, so their levels are left out of the gap. Our DFT code has no PAW file of Eu, Gd or Yb with 4f in the core, so VASP calculated these cells. The undoped ones are our DFT code's. The blank's layer has as many cations as this one. What HSE06 adds to the blank is taken from a blank with eight. No cell was tested for whether bonds still join the silica to the hafnia.", "check_against_measurements": "At this dose the method failed its check. With La, Al and Y, mean shifts from the blank were 0.165 V off, where predicting no shift gives 0.166, though the three came out in the measured order. From the stack with no layer, which wasn't the check's zero, they were 0.05 V off. The measured values were interpolated or scaled from other doses, and the other elements and quantities are unchecked at this one. Measured with Dy alone, in other stacks: about −0.25 V from a 1 nm cap, of which an unknown share reached the interface (Van Elshocht et al., Journal of Vacuum Science and Technology B 27, 209, 2009). Measured with Gd alone, in other stacks: about −0.35 V from a cap of unknown dose, though +0.11 V without the gate's silicon overlayer (Caraveo-Frescas et al., Applied Physics Letters, 2012).", "limits": "There is no silicon channel, gate metal or fixed charge, and the layer was put at the interface by hand. The potentials have no explicit long-range electrostatics. PET-MAD's energies favour large dipoles more than r²SCAN's do, so it probably exaggerates differences between layers. The slab's free faces can set its gap. The melt's height is fixed by an assumed volume for each oxide, which the added thickness mostly repeats.", "note": "This is one small glass. Its step scatters from glass to glass by 0.6 to 1.2 V, depending on the layer, so only the mean of many is a prediction. A state's shares are of its weight inside VASP's PAW spheres, and another division would give other shares.", "caution": "Some of these results are doubtful; see the notes after them.", "zero_of_the_shifts": "The blank only adds HfO₂ to HfO₂, which should shift nothing, yet its vacuum step lies 0.21 ± 0.05 V from that of the stack with no layer, for an unknown cause. So the zero of these shifts is unsure by about that much, and those from the blank were mostly more negative than the measured ones.", "threshold_shift_of_all_cells_V": {"mean": -0.305, "standard_error": 0.072, "cells": 127, "mean_from_the_stack_with_no_layer": -0.09}, "r2SCAN": {"vacuum_step_hafnia_less_silica_eV": -2.044, "slab_gap_eV": 3.572, "highest_filled_state_shares": {"O": 0.96, "Si": 0.0, "Hf": 0.01, "Gd": 0.01, "Dy": 0.01}, "lowest_empty_state_shares": {"O": 0.14, "Si": 0.0, "Hf": 0.86, "Gd": 0.0, "Dy": 0.0}, "threshold_shift_V": 0.63, "largest_force_left_eV_per_angstrom": 0.188, "dopants": {"Dy": {"effective_coordination_number": 3.72, "oxygen_bond_angstrom": 2.127, "share_of_its_oxygens_on_Si": 0.78, "share_of_its_oxygens_on_Hf": 0.22}, "Gd": {"effective_coordination_number": 4.51, "oxygen_bond_angstrom": 2.257, "share_of_its_oxygens_on_Si": 0.5, "share_of_its_oxygens_on_Hf": 0.6}}, "Si_O_Si_bridges": 41, "oxygens_on_one_Si": 14, "O_O_bonds": 0}, "structure_from_the_learned_potentials": {"cell_angstrom": [10.5, 10.5, 28.0], "elements": "O O O O O Si Si Si Si O Si Si O O O O O O O O Si Si O O Si Si O O O O Si O O Si Si O O Si O O Si Si Si Si O Si O O O O O O Si Si O O O Si O O O O O Si O O O O O Si O O Hf O Hf Hf Hf Hf O O O O O O O O O O O Hf O O O O O O O O O O O O O O Hf Hf Hf O O O O O Hf Hf Hf O O O O O Hf Hf Hf Hf Hf Hf O Hf O Hf Hf O O O O O Hf Hf O O Hf O O O Gd Dy O O Dy Gd O O O O", "tags": "0110100111100100111001010110001111000011111110111000011100000000001110012211112111212112212221211212122112122121212112121221222211221111212221121111111111", "positions_angstrom": [[1.5, 6.109, 8.72], [2.019, 2.379, 12.314], [9.402, 8.114, 12.894], [9.453, 1.032, 5.393], [2.05, 1.085, 16.798], [4.208, 8.184, 6.398], [9.647, 2.476, 6.188], [1.743, 9.17, 10.78], [3.064, 1.073, 15.501], [3.299, 9.426, 10.402], [6.975, 4.394, 9.613], [3.072, 6.487, 8.587], [7.533, 4.379, 8.09], [7.398, 5.36, 13.585], [8.498, 3.562, 5.775], [2.8, 2.696, 7.712], [1.041, 0.0, 11.424], [10.283, 2.415, 11.206], [5.432, 6.566, 14.984], [9.347, 2.106, 7.751], [7.524, 4.675, 6.503], [8.737, 1.978, 10.902], [7.769, 8.031, 7.832], [2.027, 1.676, 9.829], [6.704, 9.218, 7.862], [0.332, 7.222, 9.068], [0.104, 5.804, 12.859], [3.265, 4.152, 5.628], [8.193, 6.123, 6.119], [9.105, 8.671, 5.592], [1.222, 1.6, 11.212], [5.117, 5.563, 12.392], [8.903, 0.721, 9.905], [5.167, 5.538, 10.766], [9.963, 10.041, 5.905], [0.976, 9.902, 5.385], [5.645, 8.907, 6.677], [2.952, 1.328, 8.577], [5.481, 0.011, 11.336], [4.551, 2.322, 12.953], [10.464, 7.23, 12.058], [5.82, 5.374, 13.908], [1.763, 9.041, 15.188], [3.149, 2.983, 13.304], [10.031, 6.819, 10.454], [2.338, 2.895, 6.156], [2.908, 10.146, 14.734], [3.914, 6.362, 10.068], [6.773, 5.894, 10.288], [3.351, 7.867, 7.752], [0.69, 3.065, 6.024], [9.98, 10.101, 7.527], [4.397, 5.188, 6.266], [4.768, 10.081, 9.994], [5.792, 9.086, 9.208], [2.909, 4.547, 13.463], [5.934, 4.643, 6.063], [2.359, 10.478, 6.0], [3.961, 5.355, 7.835], [3.424, 9.337, 5.578], [2.252, 0.192, 7.633], [2.692, 1.472, 5.406], [4.458, 0.77, 8.841], [8.807, 7.499, 6.725], [10.143, 7.243, 7.588], [4.354, 6.725, 5.652], [1.005, 8.666, 9.405], [8.111, 3.468, 10.401], [5.422, 4.012, 10.044], [9.003, 0.622, 8.308], [7.481, 0.161, 7.879], [4.653, 1.248, 15.944], [3.997, 5.016, 22.186], [5.147, 3.265, 22.611], [8.371, 8.361, 18.442], [5.662, 3.284, 16.601], [0.391, 5.062, 18.133], [0.278, 10.263, 17.315], [10.397, 3.275, 22.615], [1.585, 10.309, 18.981], [5.432, 4.016, 14.801], [1.603, 3.434, 18.96], [2.705, 3.273, 22.561], [4.08, 3.102, 17.984], [5.467, 5.016, 20.797], [9.67, 1.447, 16.933], [6.81, 6.879, 18.873], [5.466, 8.518, 20.794], [10.393, 10.274, 22.61], [6.049, 10.301, 16.682], [7.952, 10.272, 22.56], [7.994, 8.522, 20.603], [5.468, 1.52, 20.792], [9.298, 3.61, 18.37], [2.702, 10.27, 22.557], [4.6, 8.859, 16.785], [9.253, 6.349, 18.393], [2.746, 1.525, 20.602], [6.975, 10.202, 14.869], [2.744, 8.524, 20.598], [1.416, 7.985, 11.843], [5.144, 10.268, 22.607], [5.142, 6.766, 22.609], [6.935, 10.27, 18.612], [5.553, 7.081, 16.9], [1.332, 10.275, 21.084], [2.891, 1.629, 18.56], [7.995, 5.021, 20.605], [10.393, 6.771, 22.611], [9.41, 3.116, 14.179], [7.95, 6.775, 22.56], [4.074, 7.038, 18.435], [6.586, 3.269, 21.085], [8.249, 1.49, 18.516], [1.336, 3.275, 21.086], [6.808, 3.164, 19.002], [2.27, 5.19, 16.947], [7.997, 1.524, 20.604], [0.333, 9.859, 15.119], [7.954, 3.272, 22.562], [3.394, 5.107, 18.506], [3.995, 8.518, 22.183], [9.245, 8.521, 22.188], [7.661, 4.975, 18.477], [6.582, 6.768, 21.086], [9.248, 5.021, 22.189], [2.701, 6.773, 22.553], [4.0, 1.518, 22.186], [1.522, 6.508, 19.022], [9.16, 3.249, 16.041], [6.583, 10.27, 21.085], [0.216, 8.524, 20.798], [10.413, 4.77, 16.177], [7.055, 1.74, 16.822], [7.52, 4.345, 16.52], [7.158, 8.344, 16.736], [9.249, 1.524, 22.189], [3.176, 8.862, 18.417], [0.218, 1.527, 20.798], [2.746, 5.018, 20.6], [1.33, 6.772, 21.082], [9.637, 8.629, 16.912], [2.623, 2.405, 14.764], [0.216, 5.022, 20.796], [8.808, 8.858, 14.816], [6.102, 0.943, 13.065], [1.828, 7.594, 14.59], [5.384, 5.108, 17.581], [8.951, 4.387, 12.604], [1.568, 5.504, 14.721], [1.898, 8.89, 16.86], [7.916, 1.736, 12.226], [4.172, 0.1, 18.56], [9.395, 10.244, 18.841]]}, "structure_after_r2SCAN": {"cell_angstrom": [10.5, 10.5, 28.0], "elements": "O O O O O Si Si Si Si O Si Si O O O O O O O O Si Si O O Si Si O O O O Si O O Si Si O O Si O O Si Si Si Si O Si O O O O O O Si Si O O O Si O O O O O Si O O O O O Si O O Hf O Hf Hf Hf Hf O O O O O O O O O O O Hf O O O O O O O O O O O O O O Hf Hf Hf O O O O O Hf Hf Hf O O O O O Hf Hf Hf Hf Hf Hf O Hf O Hf Hf O O O O O Hf Hf O O Hf O O O Gd Dy O O Dy Gd O O O O", "tags": "0110100111100100111001010110001111000011111110111000011100000000001110012211112111212112212221211212122112122121212112121221222211221111212221121111111111", "positions_angstrom": [[1.5, 6.109, 8.72], [2.073, 2.232, 12.363], [9.553, 8.377, 12.753], [9.453, 1.032, 5.393], [2.513, 1.53, 16.502], [4.208, 8.184, 6.398], [9.647, 2.476, 6.188], [1.771, 9.226, 10.682], [3.508, 1.601, 15.197], [3.312, 9.49, 10.351], [6.994, 4.439, 9.611], [3.072, 6.487, 8.587], [7.533, 4.379, 8.09], [7.736, 5.382, 13.119], [8.498, 3.562, 5.775], [2.8, 2.696, 7.712], [0.992, 0.005, 11.347], [10.326, 2.466, 11.133], [6.138, 6.895, 14.736], [9.347, 2.106, 7.751], [7.524, 4.675, 6.503], [8.758, 1.994, 10.881], [7.769, 8.031, 7.832], [2.062, 1.709, 9.838], [6.704, 9.218, 7.862], [0.349, 7.236, 9.044], [0.29, 6.06, 12.9], [3.265, 4.152, 5.628], [8.193, 6.123, 6.119], [9.105, 8.671, 5.592], [1.236, 1.598, 11.196], [5.299, 5.907, 12.325], [8.94, 0.726, 9.902], [5.236, 5.688, 10.71], [9.963, 10.041, 5.905], [0.976, 9.902, 5.385], [5.645, 8.907, 6.677], [2.952, 1.328, 8.577], [5.497, 0.035, 11.32], [4.682, 2.6, 12.602], [10.563, 7.39, 12.0], [6.253, 5.646, 13.657], [2.325, 9.476, 14.827], [3.255, 3.21, 12.914], [10.075, 6.829, 10.462], [2.338, 2.895, 6.156], [3.425, 10.667, 14.407], [3.94, 6.447, 10.036], [6.814, 5.999, 10.132], [3.351, 7.867, 7.752], [0.69, 3.065, 6.024], [9.98, 10.101, 7.527], [4.397, 5.188, 6.266], [4.796, 10.097, 9.978], [5.8, 9.08, 9.207], [2.881, 4.733, 12.69], [5.934, 4.643, 6.063], [2.359, 10.478, 6.0], [3.961, 5.355, 7.835], [3.424, 9.337, 5.578], [2.252, 0.192, 7.633], [2.692, 1.472, 5.406], [4.458, 0.77, 8.841], [8.807, 7.499, 6.725], [10.143, 7.243, 7.588], [4.354, 6.725, 5.652], [1.004, 8.69, 9.343], [8.129, 3.484, 10.386], [5.449, 4.108, 10.104], [9.003, 0.622, 8.308], [7.481, 0.161, 7.879], [5.096, 1.721, 15.646], [4.603, 5.392, 21.822], [5.753, 3.641, 22.247], [8.972, 8.709, 18.106], [6.199, 3.653, 16.337], [0.989, 5.431, 17.75], [0.823, 10.642, 16.98], [11.003, 3.65, 22.251], [2.171, 10.681, 18.636], [5.757, 4.36, 14.578], [2.186, 3.805, 18.61], [3.311, 3.648, 22.197], [4.669, 3.479, 17.746], [6.073, 5.392, 20.433], [10.164, 1.78, 16.596], [7.418, 7.23, 18.527], [6.072, 8.894, 20.43], [10.999, 10.649, 22.246], [6.43, 10.702, 16.533], [8.557, 10.648, 22.196], [8.599, 8.897, 20.239], [6.074, 1.895, 20.428], [9.902, 4.009, 18.0], [3.308, 10.645, 22.193], [5.089, 9.159, 16.439], [9.85, 6.723, 17.998], [3.352, 1.9, 20.238], [7.222, 10.574, 14.694], [3.35, 8.899, 20.234], [1.539, 8.026, 11.735], [5.75, 10.644, 22.243], [5.748, 7.142, 22.245], [7.456, 10.679, 18.418], [6.147, 7.463, 16.626], [1.938, 10.65, 20.72], [3.443, 2.017, 18.219], [8.601, 5.396, 20.241], [10.999, 7.146, 22.247], [9.806, 3.258, 13.886], [8.556, 7.15, 22.196], [4.661, 7.41, 18.141], [7.192, 3.644, 20.721], [8.777, 1.823, 18.183], [1.941, 3.65, 20.722], [7.412, 3.555, 18.663], [2.87, 5.574, 16.6], [8.603, 1.9, 20.24], [0.884, 10.277, 14.785], [8.56, 3.648, 22.198], [3.98, 5.492, 18.169], [4.601, 8.893, 21.819], [9.851, 8.897, 21.824], [8.274, 5.335, 18.122], [7.187, 7.144, 20.722], [9.854, 5.396, 21.825], [3.307, 7.149, 22.189], [4.606, 1.894, 21.822], [2.115, 6.882, 18.661], [9.732, 3.596, 15.724], [7.189, 10.645, 20.721], [0.822, 8.899, 20.434], [11.022, 5.079, 15.807], [7.518, 2.057, 16.58], [8.076, 4.662, 16.186], [7.672, 8.82, 16.521], [9.855, 1.899, 21.825], [3.716, 9.204, 18.045], [0.824, 1.903, 20.434], [3.352, 5.394, 20.236], [1.936, 7.148, 20.718], [10.185, 9.019, 16.559], [3.014, 2.973, 14.544], [0.822, 5.398, 20.432], [9.187, 9.47, 14.533], [6.095, 1.096, 12.973], [2.503, 8.027, 14.248], [5.958, 5.487, 17.272], [9.407, 4.512, 12.292], [2.135, 5.881, 14.332], [2.444, 9.318, 16.503], [8.014, 1.662, 12.222], [4.735, 0.47, 18.103], [9.954, 10.598, 18.501]]}, "notes_on_the_results": {"known_limit": "Where our DFT code holds a lanthanide's 4f shell in the core, it uses pslibrary's PAW files with an added f projector. That projector was set by agreement with VASP, so a repeat in VASP isn't wholly independent. "}, "run_times": ["melt and quench of 2 cells with the learned potential PET-MAD, 64 runs (154 atoms): 1,922 to 4,210 s each on 4 vCPUs (AMD EPYC, Intel Xeon).", "r²SCAN relaxation in VASP, 128 runs (154 atoms): 624 to 10,352 s each on 16 vCPUs (AMD EPYC, Intel Xeon).", "HSE06 single point in VASP, 4 runs (154 atoms): 999 to 1,909 s each on 16 vCPUs (AMD EPYC, Intel Xeon)."]}